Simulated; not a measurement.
{"formula": "LaY2Ni2B2N3", "space_group": "I4/mmm", "property": "optical response and colour of a metal", "method": {"name": "r²SCAN", "program": "dft", "known_error": "In our tests on 21 metals, its reflectance near 633 nm missed the measured one by 4 percentage points in the median, but by 19 to 28 in copper, TiN and AuAl₂, and in an earlier test by 38 in VN."}, "notes": ["The spectrum is that of independent particles, without local fields or spin–orbit coupling. The free electrons' damping isn't calculated, but taken as 0.1 eV. The transitions between bands are smeared by 0.1 eV, and their lifetimes, which would smooth peaks and dips, are left out.", "A reflectance is a flat surface's at normal incidence, and the colour is that of its mirror reflection in daylight. They and ε are means over polarisations. The film is free-standing and has that mean ε, and the sunlight is AM1.5G. The sphere is far smaller than the wavelength, and a value for a range is a mean over photon energy. The dip is the lowest clear local minimum from 390 to 750 nm, and its place is only rough.", "r²SCAN misplaces the f levels of La, so the transitions from or to them are unreliable.", "The lowest plasmon is taken as the first energy at which ε₁ rises through zero with an ε₂ under 2, or under 5 if that zero is sharp. The strongest peak of energy loss can lie far higher. Over 8 eV ε₁ often grazes zero, so the plasmon can be many eV wide, and another zero could have counted. Its energy hasn't been tested against measurement."], "structure": {"cell": {"a": 3.535, "c": 20.587}, "sites": [["La", "2a", 0, 0, 0], ["Y", "4e", 0, 0, 0.3722], ["Ni", "4d", 0, 0.5, 0.25], ["B", "4e", 0, 0, 0.1925], ["N", "2b", 0, 0, 0.5], ["N", "4e", 0, 0, 0.1222]], "relaxed_in": "r²SCAN", "starting_structure": "a calculated one from the Open Quantum Materials Database"}, "values": {"unscreened_plasma_energy_of_free_electrons_eV": 3.38, "least_unscreened_plasma_energy_over_polarisations_eV": 2.37, "polarisation_of_plasmon_and_onset": "across c", "lowest_plasmon_eV": 13.0, "interband_onset_eV": null, "reflectance_percent": {"450 nm": 29, "550 nm": 28, "633 nm": 27, "650 nm": 28}, "permittivity_at_633_nm": {"ε1": 4.2, "ε2": 4.4}, "dip_in_reflectance": {"wavelength_nm": 600, "reflectance_percent": 26}, "interband_ε2": {"0.5 eV": 27, "0.75 eV": 13, "1 eV": 11, "1.25 eV": 7.2, "1.5 eV": 5.7, "2 eV": 4.2, "3 eV": 8.3, "5 eV": 5.2}, "colour_CIELAB": {"L*": 60, "a*": -2, "b*": -2, "C*": 3}, "sunlight_absorbed_by_an_opaque_piece_percent": 60, "daylight_through_a_10_nm_film_percent": 55, "width_of_hyperbolic_range_eV": 0.0, "absorption_of_a_small_sphere_in_water_um2_per_um3": {"400 to 700 nm": 15, "700 to 1350 nm": 14}, "mean_interband_ε2_from_800_to_2500_nm": 11}, "ground_state": {"method": "r²SCAN", "program": "dft", "energy_above_hull_meV_per_atom": 64, "magnetic_order": "none"}, "notes_on_the_results": {"notes": ["The free electrons' plasma energy is 3.38 eV (3.8 across c and 2.4 along c). The plasmon is given for light polarised across c, where the crystal conducts best. That polarisation's ε₁ first rises through zero at 1.70 eV, but with an ε₂ of 6.2 that is too damped to count as a plasmon. The lowest zero that is sharp, or has little loss, is the plasmon at 13.00 eV. By axis, the lowest plasmons are: none under 8 eV (a zero at 1.70 eV is too damped) across c and 4.19 eV (a zero at 0.97 eV is too damped) along c.", "Up to 8 eV, the mean ε₂ of the transitions between bands has local peaks of 9.8 at 3.3 eV and 6.6 at 5.6 eV. For light polarised across c, the ε₂ of the transitions between bands is already over 1 at 0.3 eV, the lowest energy that is looked at, so no onset is given. A clear window, in which it stays under 1 just above the plasmon, is looked for only where the plasmon lies under 5 eV.", "At 633 nm, depending on the polarisation, it reflects 26% across c and 29% along c, a contrast of 3 points.", "Between 0.5 and 5 eV, a small sphere of it in water absorbs with its most prominent peak at 4.16 eV, where its cross-section for each volume is 40 μm² per μm³ and ε is −0.45 + 5.1i for the polarisation that absorbs most. The sphere's plasmon needs ε₁ near −3.5 and a small ε₂.", "From 0.97 eV to 1.69 eV, ε₁ is negative for one polarisation and positive for another, and that is the widest of several such stretches. But to count as hyperbolic it has to be larger in size than ε₂ in both, and no such range is 0.05 eV wide. Within that stretch it comes nearest at 1.30 eV, where ε is −4.9 + 7.8i across c and 4.0 + 6.3i along c."]}, "run_times": {"this_property": ["r²SCAN single point with independent-particle optics (10 atoms, 576 k-points, 120 bands, k·p interpolation between the k-points): 83 s on 4 vCPUs (AMD EPYC)."]}}